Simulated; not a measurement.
{"formula": "Ta5Nb5W2", "space_group": "C2/m", "property": "electric field gradients and quadrupole couplings", "method": {"name": "r²SCAN", "program": "dft", "known_error": "In our tests on 74 crystals, 83 quadrupole couplings of various elements lay typically 10% from the measured ones, and within 25% four times in five, though small ones can be far off."}, "notes": ["The gradients are for atoms at rest. Vzz is the tensor's principal value of largest size. A coupling is the size of eQVzz/h, for the isotope's tabulated quadrupole moment Q (Stone, IAEA, INDC(NDS)-0833, 2021). A site's number counts its element's sites in the structure's order.", "Spin–orbit coupling is left out, which can move the gradients at and beside Ta and W. In our tests it moved some heavy elements' by next to nothing, and Bi's in Bi₂Se₃ by over half.", "We haven't compared a gradient at W with measurement, so the known error doesn't cover it."], "caution": "Some of these results are doubtful; see the notes after them.", "structure": {"cell": {"a": 9.842, "b": 4.637, "c": 9.813, "beta": 109.37}, "sites": [["Ta", "2a", 0, 0, 0], ["Ta", "4i", 0.162, 0, 0.5037], ["Ta", "4i", 0.2545, 0, 0.254], ["Nb", "2d", 0, 0.5, 0.5], ["Nb", "4i", 0.3276, 0, 0.9942], ["Nb", "4i", 0.4219, 0, 0.7507], ["W", "4i", 0.0821, 0, 0.751]], "relaxed_in": "r²SCAN", "starting_structure": "a calculated one from the Alexandria database"}, "values": {"sites": {"Ta1": {"Vzz_1e21_V_per_m2": 8.15, "asymmetry": 0.61, "isotope": "181Ta", "quadrupole_coupling_size_MHz": 625, "highest_NQR_line_MHz": 129}, "Ta2": {"Vzz_1e21_V_per_m2": 4.74, "asymmetry": 0.5, "isotope": "181Ta", "quadrupole_coupling_size_MHz": 363, "highest_NQR_line_MHz": 75.9}, "Ta3": {"Vzz_1e21_V_per_m2": -2.57, "asymmetry": 0.61, "isotope": "181Ta", "quadrupole_coupling_size_MHz": 197, "highest_NQR_line_MHz": 40.6}, "Nb1": {"Vzz_1e21_V_per_m2": 1.4, "asymmetry": 0.02, "Vzz_axis": "at 88° to its shortest bond (to Ta)", "isotope": "93Nb", "quadrupole_coupling_size_MHz": 10.8, "highest_NQR_line_MHz": 1.8}, "Nb2": {"Vzz_1e21_V_per_m2": -1.58, "asymmetry": 0.05, "Vzz_axis": "at 29° to its shortest bond (to W)", "isotope": "93Nb", "quadrupole_coupling_size_MHz": 12.2, "highest_NQR_line_MHz": 2.03}, "Nb3": {"Vzz_1e21_V_per_m2": 2.58, "asymmetry": 0.74, "Vzz_axis": "at 89° to its shortest bond (to W)", "isotope": "93Nb", "quadrupole_coupling_size_MHz": 20.0, "highest_NQR_line_MHz": 3.18}, "W": {"Vzz_1e21_V_per_m2": 1.59, "asymmetry": 0.83}}}, "ground_state": {"method": "r²SCAN", "program": "dft", "energy_above_hull_meV_per_atom": 8, "magnetic_order": "none"}, "notes_on_the_results": {"notes": ["At Nb1, a coarser mesh of k-points changes the gradient by 14%.", "By Löwdin's projections, Nb1's d orbitals hold 4.47 electrons, and dxy + dx²−y² − (dxz + dyz)/2 − dz² is +0.05, with z along the axis of Vzz; Nb2's d orbitals hold 4.40 electrons, and dxy + dx²−y² − (dxz + dyz)/2 − dz² is +0.01, with z along the axis of Vzz; Nb3's d orbitals hold 4.38 electrons, and dxy + dx²−y² − (dxz + dyz)/2 − dz² is −0.01, with z along the axis of Vzz. These counts move charge from anions to cations, so they compare only between sites with like neighbours, and to about 0.03 electron. A positive imbalance makes Vzz more positive, but uneven p orbitals, which aren't counted, often outweigh it.", "At Ta1, Ta2, Ta3 and W, a coarser mesh of k-points may change the gradient by up to a quarter, or by 0.04 × 10²¹ V/m² where it is small.", "Where the asymmetry is near 1, Vzz's sign and axis say little."]}, "run_times": {"this_property": ["r²SCAN single point with electric field gradients, 2 runs (12 atoms): 12 s (480 k-points) and 22 s (960 k-points) on 16 vCPUs (AMD EPYC).", "r²SCAN single point (12 atoms, 480 k-points): 17 s on 16 vCPUs (AMD EPYC).", "Together these used 14 vCPU-minutes."]}}